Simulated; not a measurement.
{"formula": "ZnIr2Se4", "space_group": "Fd-3m", "property": "band gap under pressure", "method": {"name": "r²SCAN, from cells of slightly less and more volume with the shape and atoms relaxed, at 0 K", "program": "dft", "known_error": "In our tests of r²SCAN on nine mostly stiff crystals without moments, the gap's dE/d ln V was on average 1.0 eV from the measured one and its dE/dP 7 meV per GPa, though a soft crystal's error per GPa can be many times that."}, "notes": ["The slopes leave out spin–orbit coupling, which can change them."], "caution": "Some of these results are doubtful; see the notes after them.", "values": {"gap_slope_with_pressure_meV_per_GPa": 11.1, "gap_slope_with_log_volume_eV": -1.12, "least_direct_gap_slope_with_log_volume_eV": -0.8, "hydrostatic_bulk_modulus_GPa": 101}, "structure": {"origin_choice": 2, "cell": {"a": 10.5}, "sites": [["Zn", "8a", 0.125, 0.125, 0.125], ["Ir", "16d", 0.5, 0.5, 0.5], ["Se", "32e", 0.2632, 0.2632, 0.2632]], "relaxed_in": "r²SCAN", "starting_structure": "a calculated one from the Open Quantum Materials Database"}, "ground_state": {"method": "r²SCAN", "program": "dft", "energy_above_hull_meV_per_atom": 25, "band_gap_eV": 0.9, "band_gap_with_spin_orbit_eV": 0.9, "magnetic_order": "none"}, "notes_on_the_results": {"notes": ["With 2% less and more volume (steps of 0.02 in ln V), and the shape and atoms relaxed, the pressure changes by +2.11 and −1.92 GPa, which is a bulk modulus of 101 GPa.", "The r²SCAN gap changes by +22 meV when squeezed and by −22 meV when stretched, so dE/d ln V is −1.12 eV and dE/dP is 11.1 meV per GPa.", "The least direct gap changes by +15 meV when squeezed and by −17 meV when stretched, so its dE/d ln V is −0.80 eV and its dE/dP is 7.9 meV per GPa.", "A slope of under 1 eV in the volume is within the method's error, so even its sign is unsure.", "The remaining notes are on the crystal's structure and ground state.", "At its size, the gap in r²SCAN is typically 20 to 40% too narrow, by our tests, and can be under half the real one."]}, "run_times": {"this_property": ["r²SCAN relaxation in a fixed cell, 3 runs (14 atoms, 5×5×5 k-mesh): from 8 s (1 step) to 21 s (3 steps) on 4 vCPUs (AMD EPYC), summing to 45 s.", "r²SCAN single point with band energies, 3 runs (14 atoms, 5×5×5 k-mesh, bands at 13 k-points): 9 to 10 s each on 4 vCPUs (AMD EPYC), summing to 29 s.", "Together these used 4.9 vCPU-minutes."]}}